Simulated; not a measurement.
{"formula": "SrPt3Ga6", "space_group": "P2_1/m", "property": "electric field gradients and quadrupole couplings", "method": {"name": "r²SCAN", "program": "dft", "known_error": "These runs use's own PAW data, which differ from the ground state's."}, "notes": ["The gradients are for atoms at rest. Vzz is the tensor's principal value of largest size. A coupling is the size of eQVzz/h, for the isotope's tabulated quadrupole moment Q (Stone, IAEA, INDC(NDS)-0833, 2021). A site's number counts its element's sites in the structure's order.", "Spin–orbit coupling is left out, which can move the gradients at and beside Pt. In our tests it moved some heavy elements' by next to nothing, and Bi's in Bi₂Se₃ by over half."], "caution": "Some of these results are doubtful; see the notes after them.", "values": {"sites": {"Sr": {"Vzz_1e21_V_per_m2": 4.21, "asymmetry": 0.02, "isotope": "87Sr", "quadrupole_coupling_size_MHz": 31.0, "highest_NQR_line_MHz": 5.17}, "Pt1": {"Vzz_1e21_V_per_m2": -20.0, "asymmetry": 0.77, "Vzz_axis": "towards a neighbouring Ga"}, "Pt2": {"Vzz_1e21_V_per_m2": -4.07, "asymmetry": 0.96, "Vzz_axis": "along c"}, "Pt3": {"Vzz_1e21_V_per_m2": 3.23, "asymmetry": 0.56, "Vzz_axis": "at 56° to its shortest bond (to Ga)"}, "Ga1": {"Vzz_1e21_V_per_m2": -0.78, "asymmetry": 0.19, "isotope": "69Ga", "quadrupole_coupling_size_MHz": 3.23, "highest_NQR_line_MHz": 1.62}, "Ga2": {"Vzz_1e21_V_per_m2": -2.63, "asymmetry": 0.16, "isotope": "69Ga", "quadrupole_coupling_size_MHz": 10.9, "highest_NQR_line_MHz": 5.47}, "Ga3": {"Vzz_1e21_V_per_m2": 5.16, "asymmetry": 0.62, "isotope": "69Ga", "quadrupole_coupling_size_MHz": 21.3, "highest_NQR_line_MHz": 11.3}, "Ga4": {"Vzz_1e21_V_per_m2": -9.71, "asymmetry": 0.31, "isotope": "69Ga", "quadrupole_coupling_size_MHz": 40.1, "highest_NQR_line_MHz": 20.4}, "Ga5": {"Vzz_1e21_V_per_m2": -3.61, "asymmetry": 1.0, "isotope": "69Ga", "quadrupole_coupling_size_MHz": 14.9, "highest_NQR_line_MHz": 8.6}, "Ga6": {"Vzz_1e21_V_per_m2": 9.64, "asymmetry": 0.19, "isotope": "69Ga", "quadrupole_coupling_size_MHz": 39.9, "highest_NQR_line_MHz": 20.1}}}, "structure": {"cell": {"a": 9.484, "b": 4.201, "c": 9.685, "beta": 97.47}, "sites": [["Sr", "2e", 0.215, 0.25, 0.08], ["Pt", "2e", 0.3486, 0.25, 0.4806], ["Pt", "2e", 0.6437, 0.25, 0.1376], ["Pt", "2e", 0.982, 0.25, 0.6995], ["Ga", "2e", 0.0817, 0.25, 0.4551], ["Ga", "2e", 0.258, 0.25, 0.7187], ["Ga", "2e", 0.5202, 0.25, 0.8901], ["Ga", "2e", 0.5695, 0.25, 0.371], ["Ga", "2e", 0.706, 0.25, 0.6656], ["Ga", "2e", 0.9105, 0.25, 0.1849]], "relaxed_in": "r²SCAN", "starting_structure": "a calculated one from the Alexandria database"}, "ground_state": {"method": "r²SCAN", "program": "dft", "energy_above_hull_meV_per_atom": 48, "magnetic_order": "none"}, "notes_on_the_results": {"notes": ["At Pt2, a coarser mesh of k-points changes the gradient by 5%.", "At Pt3, a coarser mesh of k-points changes the gradient by 6%.", "By Löwdin's projections in the DFT code, Pt1's d orbitals hold 9.01 electrons, and dxy + dx²−y² − (dxz + dyz)/2 − dz² is +0.05, with z along the axis of Vzz; Pt2's d orbitals hold 8.98 electrons, and dxy + dx²−y² − (dxz + dyz)/2 − dz² is +0.02, with z along the axis of Vzz; Pt3's d orbitals hold 8.98 electrons, and dxy + dx²−y² − (dxz + dyz)/2 − dz² is −0.01, with z along the axis of Vzz. These counts move charge from anions to cations, so they compare only between sites with like neighbours, and to about 0.03 electron. A positive imbalance makes Vzz more positive, but uneven p orbitals, which aren't counted, often outweigh it.", "The gradient at Pt1, Pt2 and Pt3 is what is left of large parts that cancel.", "At Sr, Ga1, Ga2, Ga3, Ga4, Ga5 and Ga6, a coarser mesh of k-points may change the gradient by up to a quarter, or by 0.04 × 10²¹ V/m² where it is small.", "We haven't compared a gradient at Pt1, Pt2 and Pt3 with measurement, so the known error doesn't cover it.", "Where the asymmetry is near 1, Vzz's sign and axis say little."]}, "run_times": {"this_property": ["r²SCAN single point with electric field gradients (20 atoms, 500 k-points): 44 s on 16 vCPUs (Intel Xeon).", "r²SCAN single point with electric field gradients on a coarser k-mesh as a check (20 atoms, 224 k-points): 2.6 min on 4 vCPUs (Intel Xeon).", "r²SCAN single point (20 atoms, 224 k-points): 40 s on 16 vCPUs (Intel Xeon).", "Together these used 33 vCPU-minutes."]}}